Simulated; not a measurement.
{"formula": "NH4F·NH3", "space_group": "Pca2_1", "property": "orbital make-up of the electronic states", "method": {"name": "r²SCAN+rVV10, with Löwdin's projections of the states", "program": "our DFT code", "known_error": "In our tests on 61 crystals, our DFT code and VASP agreed within 0.05 eV on a centre and 1 point on a share nine times in ten, but another choice of orbitals often changes a share by 10 to 60% of itself, and typically moves a centre by 0.1 eV, or by 0.3 for an early metal's d and 0.7 for a metal's p."}, "notes": ["Our DFT code projects the states on free atoms' orbitals, made orthogonal by Löwdin's method, and our own script averages over energy, so counts and shares are approximate.", "A shell's centre is the mean energy of the middle 80% of its filled states, over all its element's atoms, and its marks are the means around their 10% and 90% points. Its count includes its share of the bonds, so a formally empty shell has one too.", "What a shell has below the lowest energy that is counted, as in the 2s bands of N, O and F, is left out, so its count can be short.", "Energies are from the valence-band top, and states are counted down to −12 eV. A shell may have gaps between its marks, so its centre is a mean and needn't be a level. Weight in a distant band can pull a mark far out, and the centre too.", "The shares of the highest filled and the lowest empty state are means over any states that are degenerate with them. Those within 0.3 eV can differ, since a flatter band nearby can outweigh that state.", "The remaining notes are on the crystal's structure and ground state.", "In a crystal of molecules, the gap in r²SCAN+rVV10 was typically 35 to 45% narrower than by G₀W₀ in our tests."], "caution": "Some of these results are doubtful; see the notes after them.", "structure": {"cell": {"a": 8.044, "b": 5.58, "c": 7.344}, "sites": [["N", "4a", 0.1654, 0.0554, 0], ["N", "4a", 0.1627, 0.4677, 0.381], ["H", "4a", 0.0612, 0.1011, 0.076], ["H", "4a", 0.0596, 0.4112, 0.3126], ["H", "4a", 0.1259, 0.5723, 0.4874], ["H", "4a", 0.1318, 0.9568, 0.8858], ["H", "4a", 0.2269, 0.2143, 0.9565], ["H", "4a", 0.2317, 0.5733, 0.2966], ["H", "4a", 0.2477, 0.9552, 0.078], ["F", "4a", 0.1051, 0.8029, 0.6915]], "relaxed_in": "r²SCAN+rVV10", "starting_structure": "a calculated one from the Materials Project"}, "values": {"filled_shells": {"N 2p": {"electrons_per_atom": 4.3, "centre_eV": -4.63, "lower_mark_eV": -6.5, "upper_mark_eV": -0.1}, "H 1s": {"electrons_per_atom": 0.5, "centre_eV": -5.8, "lower_mark_eV": -6.6, "upper_mark_eV": -4.7}, "F 2p": {"electrons_per_atom": 5.7, "centre_eV": -1.64, "lower_mark_eV": -3.5, "upper_mark_eV": -1.4}}, "shares_within_0.3_eV_of_the_valence_band_top_percent": {"N 2p": 86, "F 2p": 5, "H 1s": 2, "the rest": 7}, "shares_within_0.3_eV_of_the_conduction_band_bottom_percent": {"H 1s": 57, "N 2p": 1, "the rest": 41}, "shares_of_the_highest_filled_state_percent": {"N 2p": 88, "F 2p": 5, "H 1s": 1, "the rest": 6}, "shares_of_the_lowest_empty_state_percent": {"H 1s": 58, "the rest": 41}}, "ground_state": {"method": "r²SCAN+rVV10", "program": "our DFT code", "energy_above_hull_meV_per_atom": 0, "magnetic_order": "none"}, "notes_on_the_results": {"notes": ["The rest of the states lies in shells that aren't named, such as most elements' outer s, or in no orbital, as between the atoms. At the conduction-band bottom it is so large that the named shells are a poor description."]}, "run_times": {"this_property": ["Our DFT code, r²SCAN+rVV10 single point with density of states (40 atoms, 60 k-points, 560-point k-mesh for the density of states): 44 s on 16 vCPUs (AMD EPYC)."]}}